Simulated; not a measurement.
{"formula": "Ti5RuPd4", "space_group": "P4/mmm", "property": "relaxed structure and formation energy", "method": {"name": "r²SCAN", "program": "dft", "known_error": "On alloys and other crystals with few anions or none in our tests, it missed measured formation enthalpies by 0.05 eV per atom and volumes by 1.5% on average. Its competing phases and elements may have used any of our builds. Put on one zero, their energies agreed within 0.13 meV per atom in nine of ten, but about one magnetic run in fifty ended in another state."}, "notes": ["A learned potential took the relaxation's first steps, and DFT finished it. No distortion of lower symmetry was looked for, except any that an order of spins or orbitals brings, so the crystal may be unstable against one.", "The hull is built from a list of measured and predicted phases of these elements, in the same method. Most of those were relaxed by a learned potential and then loosely by DFT, which in a few left the potential's cell as it was.", "In our tests the cohesive energies of 22 transition metals missed by 0.4 eV per atom on average, and a compound carries its elements' errors in proportion.", "The states at the Fermi level are averaged over about 0.1 eV.", "A label such as Ti1 counts that element's sites, in the structure's order.", "Our list of phases has no other structure of this formula, so none was compared.", "r²SCAN can give a metal moments that are too large, or that the real one lacks, and can choose the wrong order."], "caution": "Some of these results are doubtful; see the notes after them.", "values": {"formation_energy_eV_per_atom": -0.566, "energy_above_hull_meV_per_atom": 45, "cohesive_energy_eV_per_atom": 5.18, "band_gap_eV": 0.0, "states_at_fermi_level_per_eV_per_atom": 0.79, "unenhanced_sommerfeld_coefficient_mJ_per_K2_per_mol_of_atoms": 1.87, "density_g_per_cm3": 8.23, "volume_Å3_per_atom": 15.46, "magnetic_order": "ferrimagnetic", "kind_of_order_is_decided_in_this_method": false, "net_moment_μB_per_formula_unit": 0.89, "dimensions_of_bonding": 3, "is_polar": false, "nearest_neighbours_Å": {"Ti–Ru": 2.61, "Ti–Pd": 2.72}, "neighbours": {"Ti1": "8 Pd at 2.75 Å and 4 Ti at 2.97 Å [cuboctahedron]", "Ti2": "8 Pd (4 at 2.80 and 4 at 2.82 Å) and 4 Ti at 2.97 Å [cuboctahedron]", "Ti3": "4 Ru at 2.61 Å, 4 Pd at 2.72 Å and 5 Ti (4 at 2.97 and 1 at 3.12 Å)", "Ru": "8 Ti at 2.61 Å and 4 Ru at 2.97 Å", "Pd1": "8 Ti (4 at 2.75 and 4 at 2.80 Å) and 4 Pd at 2.97 Å [cuboctahedron]", "Pd2": "8 Ti (4 at 2.72 and 4 at 2.82 Å) and 4 Pd at 2.97 Å"}, "shortest_distances_of_other_pairs_Å": {"Ru–Pd": 3.28}, "lowest_mixture_of_other_formulas": [{"formula": "Ti2Pd3", "space_group": "Cmcm", "share_of_atoms": 0.5, "formation_energy_eV_per_atom": -0.616, "structure_is_from": "the Materials Project"}, {"formula": "Ti2Pd", "space_group": "I4/mmm", "share_of_atoms": 0.3, "formation_energy_eV_per_atom": -0.453, "structure_is_from": "the Materials Project"}, {"formula": "TiRu", "space_group": "Pm-3m", "share_of_atoms": 0.2, "formation_energy_eV_per_atom": -0.839, "structure_is_from": "the Materials Project"}], "energy_above_that_mixture_meV_per_atom": 45}, "structure": {"cell": {"a": 2.968, "c": 17.553}, "sites": [["Ti", "1a", 0, 0, 0], ["Ti", "2g", 0, 0, 0.2061], ["Ti", "2g", 0, 0, 0.4113], ["Ru", "1d", 0.5, 0.5, 0.5], ["Pd", "2h", 0.5, 0.5, 0.1009], ["Pd", "2h", 0.5, 0.5, 0.3131]], "relaxed_in": "r²SCAN", "before_relaxation": {"source": "a calculated one from the Alexandria database", "space_group": "P4/mmm", "cell": {"a": 3.006, "c": 17.354}, "sites": [["Ti", "1a", 0, 0, 0], ["Ti", "2g", 0, 0, 0.2052], ["Ti", "2g", 0, 0, 0.4101], ["Ru", "1d", 0.5, 0.5, 0.5], ["Pd", "2h", 0.5, 0.5, 0.1004], ["Pd", "2h", 0.5, 0.5, 0.3105]]}}, "notes_on_the_results": {"notes": ["The formation energy is relative to ω-Ti (lower in r²SCAN than its usual form), hcp Ru and fcc Pd (ferromagnetic in r²SCAN, unlike the real metal; the moments lower that metal by about 10 meV per Pd atom).", "The magnetic order is undecided, since the lowest states are too close to rank with confidence."]}, "run_times": {"relaxation_and_ground_state": ["The learned potential PET-MAD, first guess at the structure, which DFT may not use (10 atoms): 10 s on 4 vCPUs (AMD EPYC).", "r²SCAN single point, 14 runs (10 atoms): from 10 s (64 k-points, spin-polarised) to 59 s (576 k-points, spin-polarised) on 4 vCPUs (AMD EPYC), summing to 6.5 min.", "r²SCAN single point, 8 runs (spin-polarised): from 11 s (20 atoms, 196 k-points, light settings) to 84 s (40 atoms, 128 k-points, light settings) on 16 vCPUs (AMD EPYC), summing to 4.3 min.", "r²SCAN relaxation, 4 runs (spin-polarised): from 14 s (10 atoms, 324 k-points, 5 steps) to 97 s (20 atoms, 288 k-points, 7 steps) on 16 vCPUs (AMD EPYC), summing to 2.7 min.", "r²SCAN single point, 4 runs (20 atoms, spin-polarised, light settings): from 33 s (196 k-points) to 45 s (200 k-points) on 16 vCPUs (AMD EPYC), summing to 2.7 min.", "r²SCAN single point with band energies (10 atoms, 576 k-points, bands at 169 k-points, spin-polarised): 30 s on 16 vCPUs (AMD EPYC).", "Together these used 3.2 vCPU-hours."]}}